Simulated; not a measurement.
{"step": "cyclo[C(CHC)CH(O)CHCCCH]* → cyclo[C(CH)CH(O)CHCCCH]* + C*", "face": "Ru(10-11)", "about": "Part of a network of reactions for the thermal atomic layer deposition of Ru on itself. The slab was cut from the crystal at rev-vdW-DF2's lattice (a = 2.711, c = 4.276 Å), and is 6.5 Å thick, with its lowest 50% of atoms held. In rev-vdW-DF2 its surface energy is 10% above that of the lowest face that was tried, (0001). In rev-vdW-DF2's tests of this slab with Cl, CO and an adatom, a finer k-mesh than the energies' moved an energy of adsorption by up to 0.02 eV (1.0%), a wider cell (where the site was the same) by 0.008 eV (0.4%), and more held layers by 0.09 eV (4.8%), where the percentages are of those energies' mean size.", "method": "Plane-wave PAW DFT in our DFT code. rev-vdW-DF2 made the structures and vibrations, from starts that learned potentials proposed, and r²SCAN+rVV10, optB88-vdW and RPBE are single points on those structures. optB88-vdW is close kin to rev-vdW-DF2, so their agreement shows little, and RPBE has no dispersion, so it binds large fragments too weakly. A star marks what is adsorbed. Each fragment is alone in its cell on a clean face, where a film that grows is crowded and rough. Energies are electronic, with no zero-point energy unless they say so. The slab is Ru56, with its lowest 28 atoms held, in a cell of 0.93 nm² by 22.5 Å, with a dipole correction. Its k-mesh is 2×2 shifted for structures and 3×3 for energies, which are extrapolated from a Gaussian smearing of 0.2 eV. Each energy had a search for lower electronic states. rev-vdW-DF2's also tested for a magnet, and the other methods have spin only where it found one. Wavenumbers are with the slab held still, so by the reduced mass the stretch of a bond to one of its atoms is too low, by up to about half where that atom is much the lighter. Reactants and products are each at their lowest found, and apart, from runs that aren't among those timed here. Atoms count as bonded within 1.22 times the sum of their covalent radii plus 0.1 Å, and hollows of different stacking aren't told apart.", "search": "The learned potential PET-MAD began 18 scans and 40 guesses with the bonds half made, and refined the lowest, which it also tried at 24 other places. Another learned potential climbed from 32 copies of the lowest tops. DFT tried 1 of the lowest paths, and a lower one may exist. Moves between sites and conformers are taken to be faster than the step. One calculator jumped between all these structures, which is the likely cause of any warning on its trajectory's energy.", "known_errors": ["Against 15 barriers of small molecules on Ru, Rh, Ir and NiAl, derived from measurements (three are those of functionals that match molecular beams, one of them RPBE), the mean absolute error was 0.41 eV (46% of the mean size) in rev-vdW-DF2, 0.50 (55%) in r²SCAN+rVV10, 0.35 (39%) in optB88-vdW and 0.16 (18%) in RPBE. On average rev-vdW-DF2 put the 7 from the gas 0.56 eV (77%) too low, the 5 splittings on the surface 0.29 eV (31%) too low and the 3 recombinations 0.28 eV (22%) too high. In rev-vdW-DF2, 29 differences between them of over 0.2 eV (0.87 on average) were 58% off, and 86% had the right sign. So rev-vdW-DF2 missed our pass mark (0.2 eV and 25%, with differences under 50% off and 85% right in sign). RPBE met it. Trends between faces are barely tested. No measured case had a halogen, a precursor or a large ligand, or was on Mo or a silicide.", "A random 162 steps were searched again on PET-MAD alone, about three times as hard and from another seed. In rev-vdW-DF2 its top was over 0.1 eV lower (about 14% of a typical barrier) in 24, and that much higher in 11. Only 10 of the lower ones were converged saddles that lead to the products, and those were at most 0.5 eV lower.", "As a test of the program alone, VASP made r²SCAN+rVV10 single points on the same structures for 1099 steps of smaller fragments without spin. Its barriers differed from our DFT code's by a mean 0.004 eV (0.6% of their mean size), and by at most 0.03."], "outcome": "The top is a saddle that was converged on DFT's forces, with a negative curvature along its mode. DFT relaxations from its two sides gave the structures before and after it. Those could stop at 0.05 eV/Å, so either may be a shelf and no true minimum.", "top_above_the_reactants_eV": {"rev-vdW-DF2": 1.09, "r²SCAN+rVV10": 1.02, "optB88-vdW": 1.22, "RPBE": 1.23, "range": "0.21 eV, 18% of their mean size (0.20 eV without RPBE)"}, "reaction_energy_eV": {"rev-vdW-DF2": -0.36, "r²SCAN+rVV10": -0.51, "optB88-vdW": -0.27, "RPBE": -0.23, "range": "0.28 eV, 82% of their mean size (0.24 eV without RPBE)", "signs": "agree"}, "rates": {"about": "By transition-state theory, at kT/h over the highest in free energy of the top and the two sides, with no tunnelling, diffusion or count of equivalent paths. Where two fragments meet, a constant is per site, and is to be multiplied by both coverages. The adsorbate's atoms vibrate harmonically on a rigid slab, with imaginary modes and those under 50 cm⁻¹ raised to that, which understates the entropy of what is loosely bound.", "°C": [200, 300, 400], "forward": {"rev-vdW-DF2_zero_point_change_to_the_top_eV": -0.06, "rev-vdW-DF2_prefactor_over_the_top_at_300_°C_per_s": "7.1e+12", "log10_rate_constant_per_s": {"rev-vdW-DF2": [1.9, 3.8, 5.2], "r²SCAN+rVV10": [2.5, 4.4, 5.7], "optB88-vdW": [0.5, 2.7, 4.2], "RPBE": [0.3, 2.5, 4.1], "range": [2.2, 1.9, 1.6], "range_without_RPBE": [2.0, 1.7, 1.5]}}, "backward": {"rev-vdW-DF2_zero_point_change_to_the_top_eV": -0.02, "rev-vdW-DF2_prefactor_over_the_top_at_300_°C_per_s": "7.4e+12", "log10_rate_constant_per_s": {"rev-vdW-DF2": [-2.3, 0.4, 2.3], "r²SCAN+rVV10": [-3.2, -0.4, 1.6], "optB88-vdW": [-2.8, 0.0, 1.9], "RPBE": [-2.5, 0.2, 2.1], "range": [0.9, 0.8, 0.7], "range_without_RPBE": [0.9, 0.8, 0.7]}}}, "in_rev-vdW-DF2": {"apart": {"cyclo[C(CHC)CH(O)CHCCCH]*": "C to 4 Ru; C to 1 Ru (×4); C to 2 Ru (×2); O to 1 Ru", "cyclo[C(CH)CH(O)CHCCCH]*": "C to 2 Ru (×3); C to 1 Ru (×3); O to 2 Ru", "C*": "C to 5 Ru"}, "along_the_path": {"before": {"eV_against_the_top_on_the_structures_mesh": -0.69, "parting_C1–C2_Å": 1.45, "bonded": "C to 4 Ru; C to 1 Ru (×4); C to 2 Ru (×2); O to 2 Ru"}, "top": {"eV_against_the_top_on_the_structures_mesh": 0.0, "parting_C1–C2_Å": 1.77, "bonded": "C to 5 Ru; C to 2 Ru (×3); C to 1 Ru (×3); O to 2 Ru"}, "after": {"eV_against_the_top_on_the_structures_mesh": -0.26, "parting_C1–C2_Å": 2.31, "bonded": "C to 5 Ru; C to 2 Ru (×3); C to 1 Ru (×3); O to 2 Ru"}}, "at_the_top": {"bonds_to_the_slab_Å": {"C1–Ru(s)": [2.0, 2.02, 2.02, 2.09, 2.46], "C2–Ru(s)": [2.21, 2.23], "C4–Ru(s)": [2.2], "C5–Ru(s)": [2.13], "C7–Ru(s)": [2.04, 2.2], "C8–Ru(s)": [2.06, 2.17], "C9–Ru(s)": [2.2], "O13–Ru(s)": [2.11, 2.14]}, "own_bonds_Å": {"C1–C2": 1.77, "C2–C4": 1.48, "C4–C5": 1.47, "C5–C7": 1.44, "C7–C8": 1.43, "C8–C9": 1.43, "C4–C11": 1.55, "C9–C11": 1.53, "C11–O13": 1.46}, "bader_charge_e": -1.98, "bader_charges_e": {"C1": -0.64, "C2": -0.24, "C4": -0.09, "C5": -0.11, "C7": -0.26, "C8": -0.27, "C9": -0.12, "C11": 0.45, "O13": -0.93}, "work_function_eV": {"clean": 5.2, "with_it": 4.6}, "d_band_centre_of_the_bonded_atoms_when_clean_eV": -1.42, "largest_move_of_a_slab_atom_Å": 0.2, "wavenumbers_cm-1": "240i 178 228 232 333 344 359 390 406 462 475 490 508 563 586 587 592 630 739 782 797 806 852 888 925 974 1080 1118 1127 1166 1199 1215 1273 1301 1336 2871 2998 3041 3055", "structure_Å": "C1 0.00 0.00 0.48; C2 -1.17 -0.03 1.81; H3 -0.42 0.07 2.61; C4 -2.42 0.75 1.94; C5 -3.68 -0.01 1.82; H6 -3.73 -1.02 2.22; C7 -4.85 0.72 1.40; C8 -4.84 2.15 1.41; C9 -3.73 2.90 1.91; H10 -3.87 3.92 2.27; C11 -2.46 2.22 2.41; H12 -2.33 2.34 3.51; O13 -1.32 2.84 1.76; Ru(s) -0.31 0.03 -1.96; Ru(s) 1.36 1.41 -0.26; Ru(s) 1.33 -1.34 -0.24; Ru(s) -1.33 1.46 0.16; Ru(s) -1.38 -1.43 0.12; Ru(s) -3.65 0.01 -0.30; Ru(s) -6.25 -0.02 0.10; Ru(s) -3.67 2.80 -0.29; Ru(s) -6.29 2.81 0.11; Ru(s) -1.40 4.15 0.07"}}, "run_times": ["a search for a fragment's poses with the learned potential PET-MAD (69 atoms): 1,034 s on 16 vCPUs (Intel Xeon).", "a search for a step's saddles with the learned potential PET-MAD (69 atoms): 588 s on 16 vCPUs (AMD EPYC).", "rev-vdW-DF2 search for a saddle and its ends in our DFT code, with the learned potential PET-MAD choosing the steps (69 atoms): 855 s on 16 vCPUs (Intel Xeon).", "rev-vdW-DF2 relaxation of a slab in our DFT code (56 atoms): 27 s on 16 vCPUs (AMD EPYC).", "rev-vdW-DF2 single point on a slab in our DFT code, with a search for lower electronic states, 3 runs (56 to 69 atoms): 19 to 598 s each on 16 vCPUs (AMD EPYC, Intel Xeon).", "r²SCAN+rVV10 single point on a slab in our DFT code, with a search for lower electronic states, 2 runs (56 to 69 atoms): 83 to 134 s each on 16 vCPUs (AMD EPYC).", "optB88-vdW single point on a slab in our DFT code, with a search for lower electronic states, 2 runs (56 to 69 atoms): 45 to 51 s each on 16 vCPUs (AMD EPYC).", "RPBE single point on a slab in our DFT code, with a search for lower electronic states, 2 runs (56 to 69 atoms): 29 to 65 s each on 16 vCPUs (AMD EPYC, Intel Xeon).", "searches for saddles and their ends with a learned potential, and not DFT (69 atoms): 20 s on one shared H100.", "rev-vdW-DF2 force constants of an adsorbate by finite differences in our DFT code, 3 runs (69 atoms): 385 to 614 s each on 16 vCPUs (AMD EPYC, Intel Xeon)."]}